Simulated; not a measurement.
{"material": "amorphous Ge₃₀Te₄₀Se₃₀", "nominal_atomic_percent": {"Ge": 30.0, "Se": 30.0, "Te": 40.0}, "how_its_cells_were_made": "A learned potential (a NEP) cooled 6 melts of about 100 atoms (starting temperature 1200 K) at 0.7 K/ps, under 0.3 GPa, and another, PET-MAD, annealed them. VASP, in r²SCAN+rVV10 without spin, then relaxed each glass's atoms and volume at 0 K. The melts were cooled under a load, which was chosen to bring six trial glasses near their measured densities. So fast a quench leaves more disorder than a real glass has, and the composition may really crystallise or unmix.", "cell": "Number 5 of 6. One cell's values scatter about the glass's.", "atoms_in_the_cell": {"Ge": 30, "Se": 30, "Te": 40}, "structure": {"method": "A learned potential's quench, last relaxed in r²SCAN+rVV10 by our DFT code.", "cubic_cell_side_angstrom": 14.874, "positions_angstrom": {"Ge": [[5.83, 4.43, 2.13], [6.2, 8.92, 8.83], [5.22, 6.44, 11.74], [6.36, 13.57, 12.95], [3.54, 4.1, 5.01], [14.55, 14.57, 6.89], [1.58, 10.71, 1.18], [11.41, 7.31, 6.91], [7.91, 14.27, 4.7], [13.16, 6.85, 10.02], [14.73, 10.62, 6.8], [2.85, 3.47, 13.51], [5.16, 10.97, 0.7], [11.51, 5.61, 3.6], [2.08, 7.4, 9.94], [8.65, 7.73, 3.21], [14.68, 12.47, 14.23], [0.21, 4.08, 1.04], [9.42, 13.96, 10.95], [9.05, 8.21, 6.88], [0.52, 6.32, 13.02], [1.8, 6.96, 5.53], [9.95, 13.62, 1.89], [4.04, 8.66, 3.02], [7.87, 8.81, 13.0], [3.6, 10.09, 6.64], [8.0, 1.79, 1.98], [11.38, 13.68, 5.66], [5.21, 1.44, 4.17], [13.34, 12.58, 2.97]], "Se": [[0.29, 12.44, 11.9], [5.71, 1.16, 1.85], [9.4, 0.62, 0.48], [0.33, 6.02, 9.11], [1.15, 4.24, 12.02], [8.77, 1.56, 4.25], [2.9, 1.86, 4.45], [4.15, 8.05, 5.57], [7.96, 12.81, 2.85], [8.14, 4.02, 1.36], [12.42, 8.67, 8.64], [5.0, 11.01, 3.05], [0.74, 6.39, 0.48], [4.82, 13.14, 14.71], [1.57, 13.06, 0.9], [9.3, 5.85, 4.52], [5.64, 14.29, 5.35], [2.39, 4.92, 6.86], [4.03, 6.03, 9.68], [1.1, 9.9, 3.44], [12.27, 0.44, 7.12], [2.16, 2.75, 0.79], [8.24, 6.52, 13.62], [0.81, 1.31, 8.21], [11.68, 14.54, 3.38], [14.87, 12.6, 8.22], [14.42, 10.18, 0.05], [9.17, 13.49, 6.54], [1.82, 8.15, 12.17], [3.33, 9.54, 0.02]], "Te": [[12.92, 11.22, 11.48], [8.72, 10.12, 8.88], [11.63, 4.74, 7.3], [8.64, 2.57, 9.21], [1.94, 11.65, 5.13], [3.63, 1.34, 12.25], [5.99, 3.29, 9.77], [4.55, 5.35, 14.05], [0.24, 14.43, 4.39], [10.47, 8.39, 1.39], [11.47, 4.93, 10.02], [7.7, 5.78, 11.24], [12.7, 14.12, 14.51], [6.19, 3.77, 5.0], [12.97, 7.21, 12.58], [11.69, 13.07, 9.85], [8.79, 12.61, 13.04], [8.53, 9.75, 4.83], [13.07, 3.13, 14.53], [7.64, 10.16, 0.39], [9.87, 9.08, 11.22], [12.87, 7.54, 4.75], [5.43, 9.04, 12.09], [11.43, 5.87, 1.04], [12.2, 3.16, 3.89], [5.52, 12.56, 10.69], [6.3, 7.13, 2.2], [12.39, 11.32, 5.33], [7.27, 14.22, 9.38], [2.3, 9.81, 8.96], [11.25, 11.67, 0.94], [2.89, 14.75, 8.72], [7.16, 6.62, 7.5], [14.81, 4.18, 3.65], [5.83, 11.22, 7.24], [9.84, 1.63, 11.49], [2.69, 5.74, 3.2], [14.23, 1.19, 13.01], [4.75, 1.75, 7.88], [6.34, 1.32, 12.89]]}}, "density": {"method": "The volume that VASP's r²SCAN+rVV10 gave after the learned potential's quench.", "known_error": "It was about 4% under the measured density in 32 chalcogenide glasses and films.", "g_per_cm3": 4.87}, "thermal_conductivity": {"method": "Calculated by the harmonic theory of Allen and Feldman, in r²SCAN+rVV10 without spin, by our plane-wave PAW DFT code. That relaxed the cell's atoms again at its volume, to 0.003 eV/Å, and found its force constants by perturbation theory, at 300 eV and Γ. They were interpolated to 4×4×4 wavevectors, with the long-ranged forces of the Born charges. A mode's diffusivity sums its couplings to the others by the heat flux, and we gave that sum's delta function a Gaussian's standard deviation of 0.33 meV, which is four spacings of the lower half of the modes. The modes have Bose–Einstein statistics, and the structure is frozen at every temperature. Anharmonicity, the long free paths of sound waves, any electrons' heat and a film's interfaces are left out.", "known_error": "It usually reads low, and it failed its check on changes. For about 35 chalcogenide glasses and films at room temperature, it gave a median of about 0.75 of the measured value, and 0.6 to 1.15 for eight in ten. Most bulk selenides read about 0.7, as did Ge₂Sb₂Te₅, the best-measured film, while one laboratory's films and two Te-rich glasses mostly read high. It followed the changes among bulk Ge–Ga–Se glasses, but among like tellurides it did worse than assuming none. Other temperatures are unchecked, and many such glasses soften or crystallise below 600 K.", "at_300_k_w_per_m_k": 0.123, "along_x_y_and_z_at_300_k_w_per_m_k": [0.137, 0.112, 0.121], "by_temperature_w_per_m_k": {"100 K": 0.115, "150 K": 0.12, "200 K": 0.122, "250 K": 0.123, "300 K": 0.123, "400 K": 0.124, "500 K": 0.124, "600 K": 0.124}}, "dielectric_response": {"method": "Perturbation theory in r²SCAN+rVV10 by our DFT code, on one shifted k-point, with the ions' part from the harmonic modes at Γ. One soft mode can dominate that part in a cell.", "known_error": "These weren't checked against measurements, and defect levels in a quenched cell's gap can inflate them. In 99 chalcogenide cells the electronic constant was a median 6% above that of a method in VASP, and the static one 9%. In this cell, the program warned that the k-points may be too few for this response.", "electronic_dielectric_constant": 10.5, "static_dielectric_constant": 15.5, "mean_born_charges_e": {"Ge": 2.31, "Se": -1.48, "Te": -0.62}}, "run_times": ["r²SCAN+rVV10 relaxation, perturbation theory with a field and Allen–Feldman sums in our DFT code (100 atoms): 2,603 s on 16 vCPUs (AMD EPYC)."]}